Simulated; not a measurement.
{"material": "HfO2 with Ba on 6.25% of the cation sites and compensating vacancies on 3.12% of the O sites, as a (001) film at 0% biaxial strain", "series": ["HfO2 with n Ba on cation sites and n anion vacancies, in a cell of 32 formula units, as a (001) film at 0% strain: the number n changes", "Fluorite oxides with 2 Ba on cation sites and 2 anion vacancies, in a cell of 32 formula units, as a (001) film at 0% strain: the host changes", "HfO2 with 2 X on cation sites and 2 anion vacancies, in a cell of 32 formula units, as a (001) film at 0% strain: the element X changes", "HfO2 with 2 Ba on cation sites and 2 anion vacancies, in a cell of 32 formula units, as a (001) film: the strain changes"], "method": "Plane-wave PAW DFT in our DFT code, with static nuclei, in a neutral periodic cell of 32 formula units, Hf30Ba2O62. Structures were searched with the learned potential PET-MAD, which also proposed the steps, and relaxed on r²SCAN+rVV10's forces at the k-point (¼, ¼, ¼). Values in r²SCAN, PBEsol and LDA are each relaxed again in that functional, on its own lattice, and HSE06's are single points on the r²SCAN+rVV10 structures. Energies, gaps and charges are taken on four k-points that include Γ, after a search for lower electronic states, which also tries spin in the main method, and in the others if the gap is narrow. A gap is between the last filled and the first empty level there, a defect's included. The smooth cutoff is centred at 570 eV, or 510 eV in HSE06. The film is a bulk cell with no surfaces, whose plane is held at this strain from the same composition's stress-free polar phase (positive is tensile). It can stretch and shear out of that plane. The polar phase's long axis is a, its polar and spacer layers alternate along b, and its polar axis is c. Space groups are those of the pure oxides. The starting state was tested for a plateau by relaxing its atoms further, towards 0.001 eV/Å, and then its cell if they moved, and any fall of over 0.5 meV per formula unit was kept. The reversed states and any minimum on a route weren't tested so. The cations are in one fixed quasi-random arrangement. Coordinations are Hoppe's effective ones, with their weighted bond lengths. The dopants' and vacancies' sites aren't searched again in the reversed state, so it can differ in energy. Uniform reversal is a climbing elastic band on which the rows of anions along c are held in step, as is the ions' net shift along a and b. The atoms are otherwise free. A barrier is its top over the starting state. That top wasn't tested for a second unstable direction, so a lower way may lie beside it. The polarisation is half the charge that a reversal moves along c, by Berry phases. Those phases, and the images' and the reversed state's energies, are at (¼, ¼, ¼). The steepest slope is the field along c at which the band's own path would run downhill throughout. Nothing is relaxed in a field, so it only estimates the intrinsic coercive field. Real films switch by nuclei and moving walls, at lower fields. The free path holds no atoms, and its barrier depends on the cell's size. It was searched with PET-MAD, on which its way between the saddles rests. The other methods have only the saddle that is highest in the main one.", "known_errors": ["The checks against measurements give mean differences, for r²SCAN+rVV10 unless another method is named. Our marks were set beforehand. A value's is in brackets, and changes between compositions or stresses have to be within 50% of their size, with 80% going the right way.", "The polarisation by the tetragonal route, against spontaneous ones inferred from Y-doped HfO2 films: 12% off on 3 values (mark 20%). This met our marks.", "That polarisation, against √3 times the remanent one of (111) HfO2 films with Ce, Y or Zr: 2.1 times as large on 5 values (mark 20%); the changes are 46% off; 2 of 2 go the right way. This missed our marks. A remanent value counts only the part of a film that is polar and switches.", "The steepest slope of a uniform reversal's energy against its polarisation, on the route where it's least, against the coercive fields along c of (111) HfO2 films with Ce, Y or Zr: 7.7 times as large on 5 values (mark 50%). This missed our marks. Films switch by nuclei and moving walls.", "Barriers have no measured values. Other dopants weren't checked, nor the effects of vacancies or strain.", "VASP's r²SCAN+rVV10 differs by 4% on 22 barriers (of 74 meV per formula unit on average).", "In undoped crystals, on 24 barriers (of 106 meV per formula unit on average), the differences from the RPA are 5% for r²SCAN+rVV10, 7% for r²SCAN, 5% for PBEsol, 9% for LDA and 12% for HSE06.", "The free path is searched twice, the second time harder, and the lower sound one is kept. ", "Our DFT code warns that the Berry phases' mesh is coarse, but 2×2×4 k-points changed 15 polarisations by 0.3% at most.", "Another quasi-random arrangement of the dopants changed 48 uniform barriers by 11% on average, and 37 meV per formula unit at most."], "starting_state": {"r²SCAN+rVV10": {"a_b_c_A": [5.278, 5.013, 5.103], "angles_deg": [90.2, 90.0, 90.0], "volume_per_cation_site_A3": 33.76, "by_element": {"Ba": {"coordination": 6.7, "bond_A": 2.6, "bader_charge_e": 1.53}, "Hf": {"coordination": 6.5, "bond_A": 2.125, "bader_charge_e": 2.72}, "O": {"coordination": 3.2, "bond_A": 2.126, "bader_charge_e": -1.36}}, "mean_anion_shifts_from_fluorite_A": {"tetragonal_along_a": 0.354, "polar_along_c": 0.294, "antipolar_along_c": 0.298}, "mean_stress_in_the_plane_GPa": 0.0}, "gap_eV": {"r²SCAN+rVV10": 4.37, "HSE06": 5.44}}, "uniform_reversal": {"by the tetragonal structure": {"motion": "The threefold oxygens go back through their fluorite sites, and the same layers end polar.", "no_band_to_a_reversed_state": "In r²SCAN+rVV10 the reversed state relaxed to a structure nearer to the tetragonal phase. It ended 0.41 Å rms from the pure tetragonal phase, with 6 atoms over 0.7 Å from its sites, and 29% of the way to the polar phase."}, "with the layers changing roles": {"motion": "The spacer layers turn polar as the polar ones turn into spacers. Halfway is the Pbcn structure, or the tetragonal one where the antipolar shift vanishes.", "no_band_to_a_reversed_state": "In r²SCAN+rVV10 the reversed state distorted past our own limits for counting it as that phase, or changed its variant. It ended 0.41 Å rms from the pure polar phase, with 8 atoms over 0.7 Å from its sites, and 33% of the way to the monoclinic phase."}, "across the cation planes": {"motion": "The threefold oxygens go on through a plane of cations, by the Pbcm structure. That moves charge the opposite way to the other two routes.", "barrier_meV_per_formula_unit": {"r²SCAN+rVV10": 141.4, "r²SCAN": 150.1, "PBEsol": 140.0, "LDA": 139.4, "HSE06": 160.8}, "polarisation_uC_per_cm2": {"r²SCAN+rVV10": 61.1, "r²SCAN": 62.9, "PBEsol": 61.6, "LDA": 61.0}, "steepest_slope_as_a_field_there_and_back_MV_per_cm": {"r²SCAN+rVV10": [18.1, 17.8], "r²SCAN": [18.5, 18.3], "PBEsol": [18.1, 18.0], "LDA": [18.6, 18.5]}, "reversed_state's_energy_meV_per_formula_unit": {"r²SCAN+rVV10": 0.0, "r²SCAN": 0.0, "PBEsol": 0.0, "LDA": 0.0}, "r²SCAN+rVV10": {"anions'_mean_travel_against_the_cations_A": 0.646, "effective_charge_of_an_anion_over_that_travel_e": -2.06, "images": {"charge_switched_uC_per_cm2": [0.0, 7.5, 17.6, 30.2, 44.8, 61.0, 77.6, 92.4, 104.9, 114.9, 122.3], "energy_meV_per_formula_unit": [0.0, 9.7, 43.5, 89.6, 127.5, 141.4, 126.9, 87.9, 43.1, 9.7, 0.0], "largest_force_left_eV_per_A": 0.03}}, "top": {"r²SCAN+rVV10": {"a_b_c_A": [5.278, 5.013, 5.035], "volume_per_cation_site_A3": 33.31, "by_element": {"Ba": {"coordination": 7.3, "bond_A": 2.634, "bader_charge_e": 1.52}, "Hf": {"coordination": 6.1, "bond_A": 2.114, "bader_charge_e": 2.71}, "O": {"coordination": 3.0, "bond_A": 2.108, "bader_charge_e": -1.36}}, "mean_anion_shifts_from_fluorite_A": {"tetragonal_along_a": 0.343, "polar_along_c": 0.609, "antipolar_along_c": 0.609}, "mean_stress_in_the_plane_GPa": 0.5}, "gap_eV": {"r²SCAN+rVV10": 4.05, "HSE06": 5.11}}}}, "lowest_free_path_found": {"search": "PET-MAD relaxed 2 paths, towards 1 reversed state. The one that was kept, by its r²SCAN+rVV10 top, began as the route across the cation planes, taken by single rows of oxygen. It has 6 high summits in PET-MAD, of which r²SCAN+rVV10 refined 2.", "barrier_meV_per_formula_unit": {"r²SCAN+rVV10": 25.4, "r²SCAN": 30.6, "PBEsol": 26.4, "LDA": 24.6, "HSE06": 31.7}, "PET-MAD": {"deepest_well_on_the_way_under_both_polar_states_meV_per_formula_unit": 24}, "r²SCAN+rVV10": {"barrier_eV_per_cell": 0.81, "barrier_over_the_lowest_uniform_one": 0.18, "rows_of_oxygen_at_the_top": {"under a fifth of the way": 2, "on their way": 1, "over four fifths of the way": 5}}, "top": {"r²SCAN+rVV10": {"a_b_c_A": [5.278, 5.013, 5.088], "angles_deg": [89.6, 89.8, 90.0], "volume_per_cation_site_A3": 33.66, "by_element": {"Ba": {"coordination": 7.2, "bond_A": 2.625, "bader_charge_e": 1.53}, "Hf": {"coordination": 6.5, "bond_A": 2.129, "bader_charge_e": 2.72}, "O": {"coordination": 3.2, "bond_A": 2.128, "bader_charge_e": -1.36}}, "mean_anion_shifts_from_fluorite_A": {"tetragonal_along_a": 0.34, "polar_along_c": 0.74, "antipolar_along_c": 0.737}, "mean_stress_in_the_plane_GPa": 2.0}, "gap_eV": {"r²SCAN+rVV10": 4.49, "HSE06": 5.59}}}, "changes": {"from": "HfO2 with Ba on 6.25% of the cation sites and compensating vacancies on 3.12% of the O sites, stress-free", "the barrier to uniform reversal across the cation planes, in meV per formula unit": {"r²SCAN+rVV10": 2.2, "r²SCAN": 2.5, "PBEsol": 2.3, "LDA": 2.4, "HSE06": 1.1, "methods_agree_on_the_sign": "too close to tell"}, "the barrier on the lowest free path found, in meV per formula unit": {"r²SCAN+rVV10": 1.6, "r²SCAN": 1.9, "PBEsol": 1.4, "LDA": 1.4, "HSE06": -1.4, "methods_agree_on_the_sign": "too close to tell"}, "the polarisation that reverses across the cation planes, in μC/cm²": {"r²SCAN+rVV10": -0.1, "r²SCAN": 0.0, "PBEsol": 0.0, "LDA": 0.0, "methods_agree_on_the_sign": "too close to tell"}}, "r²SCAN+rVV10_structure_at_the_top_across_the_cation_planes": {"cell_A": [[10.556, 0.0, 0.0], [0.0, 10.027, 0.0], [0.001, -0.007, 10.07]], "fractional_positions": {"Ba": "0.9941 0.9710 0.9828; 0.2558 0.4710 0.2254", "Hf": "0.0181 0.0063 0.4813; 0.9800 0.2453 0.2459; 0.9816 0.2423 0.7253; 0.0133 0.5244 0.9710; 0.0207 0.5072 0.4749; 0.9957 0.7346 0.2396; 0.9839 0.7364 0.7098; 0.2366 0.0245 0.2371; 0.2291 0.0069 0.7332; 0.2542 0.2348 0.9686; 0.2660 0.2364 0.4986; 0.2318 0.5062 0.7269; 0.2699 0.7451 0.9624; 0.2684 0.7424 0.4832; 0.5124 0.0179 0.9773; 0.5216 0.0097 0.4786; 0.4983 0.2413 0.2306; 0.4892 0.2326 0.7228; 0.5097 0.5187 0.9865; 0.5126 0.5179 0.4796; 0.4832 0.7456 0.2354; 0.4825 0.7489 0.7297; 0.7402 0.0185 0.2217; 0.7373 0.0178 0.7286; 0.7666 0.2456 0.9732; 0.7675 0.2490 0.4788; 0.7375 0.5180 0.2310; 0.7282 0.5095 0.7294; 0.7517 0.7412 0.9779; 0.7607 0.7327 0.4856", "O": "0.1370 0.1797 0.1166; 0.1313 0.1609 0.3599; 0.1207 0.1457 0.6052; 0.1241 0.1579 0.8443; 0.0307 0.4336 0.2557; 0.1926 0.4194 0.4910; 0.0511 0.4289 0.7165; 0.1868 0.4250 0.9469; 0.1131 0.6794 0.0917; 0.1258 0.6580 0.3641; 0.1291 0.6455 0.6031; 0.1185 0.6611 0.8484; 0.0631 0.9248 0.2610; 0.1987 0.9289 0.4923; 0.0571 0.9196 0.7172; 0.2192 0.9334 0.9521; 0.3769 0.1054 0.1054; 0.3752 0.1150 0.3523; 0.3802 0.0971 0.6030; 0.3790 0.1139 0.8521; 0.4323 0.3386 0.4392; 0.3112 0.3229 0.7073; 0.4173 0.3448 0.0357; 0.3847 0.6357 0.0966; 0.3885 0.6204 0.3619; 0.3755 0.5988 0.6067; 0.3733 0.5949 0.8529; 0.3158 0.8456 0.2467; 0.4475 0.8300 0.4973; 0.3027 0.8205 0.7275; 0.4525 0.8334 0.9445; 0.6249 0.1563 0.1052; 0.6284 0.1512 0.3545; 0.6255 0.1531 0.5998; 0.6193 0.1543 0.8558; 0.5547 0.4344 0.2275; 0.6879 0.4302 0.4899; 0.5522 0.4196 0.7281; 0.6845 0.4270 0.9732; 0.6249 0.6563 0.1031; 0.6306 0.6544 0.3526; 0.6243 0.6532 0.6085; 0.6214 0.6511 0.8538; 0.5653 0.9271 0.2345; 0.6976 0.9197 0.4798; 0.5620 0.9301 0.7184; 0.6952 0.9344 0.9809; 0.8652 0.1356 0.1118; 0.8765 0.0948 0.3553; 0.8745 0.0988 0.6016; 0.8613 0.1206 0.8463; 0.7972 0.3334 0.2637; 0.9472 0.3207 0.4802; 0.8026 0.3300 0.7103; 0.9342 0.3454 0.9622; 0.8730 0.6054 0.1029; 0.8708 0.6140 0.3562; 0.8698 0.5972 0.6054; 0.8746 0.6148 0.8560; 0.8327 0.8447 0.1720; 0.9386 0.8230 0.5010; 0.8177 0.8388 0.7692"}}, "run_times": ["tighter r²SCAN+rVV10 relaxations of the phases in our DFT code, 6 runs (94 atoms): 53 to 86 s each on 8 vCPUs (AMD EPYC, AMD EPYC 9755).", "one route's r²SCAN+rVV10 relaxations and elastic bands in our DFT code, with starts and steps from PET-MAD, 3 runs (94 atoms): 382 to 1,101 s each on 8 vCPUs (AMD EPYC 9755).", "a search for paths with PET-MAD, and its r²SCAN+rVV10 saddles in our DFT code, 2 runs (94 atoms): 611 to 873 s each on 16 vCPUs (AMD EPYC 9755, Intel Xeon Platinum 8488C).", "r²SCAN+rVV10 single points in our DFT code, with a search for lower electronic states and Bader charges (94 atoms): 2,269 s on 8 vCPUs (AMD EPYC 9755).", "the phases, bands and saddle relaxed again in r²SCAN, in our DFT code, with steps from PET-MAD (94 atoms): 1,052 s on 8 vCPUs (AMD EPYC 9755).", "tighter r²SCAN relaxations of the phases in our DFT code (94 atoms): 324 s on 8 vCPUs (AMD EPYC 9755).", "r²SCAN single points in our DFT code, with a search for lower electronic states (94 atoms): 727 s on 8 vCPUs (AMD EPYC 9755).", "the phases, bands and saddle relaxed again in PBEsol, in our DFT code, with steps from PET-MAD (94 atoms): 925 s on 8 vCPUs (AMD EPYC 9755).", "tighter PBEsol relaxations of the phases in our DFT code (94 atoms): 220 s on 8 vCPUs (AMD EPYC 9755).", "PBEsol single points in our DFT code, with a search for lower electronic states (94 atoms): 237 s on 8 vCPUs (AMD EPYC 9755).", "the phases, bands and saddle relaxed again in LDA, in our DFT code, with steps from PET-MAD (94 atoms): 796 s on 8 vCPUs (AMD EPYC 9755).", "tighter LDA relaxations of the phases in our DFT code (94 atoms): 197 s on 8 vCPUs (AMD EPYC 9755).", "LDA single points in our DFT code, with a search for lower electronic states (94 atoms): 182 s on 8 vCPUs (AMD EPYC 9755).", "HSE06 single points in our DFT code, with a search for lower electronic states (94 atoms): 63 s on one H100.", "r²SCAN+rVV10 single points in our DFT code, with a search for lower electronic states and Berry phases (94 atoms): 1,028 s on 8 vCPUs (AMD EPYC 9755).", "r²SCAN single points in our DFT code, with a search for lower electronic states and Berry phases (94 atoms): 1,003 s on 8 vCPUs (AMD EPYC 9755).", "PBEsol single points in our DFT code, with a search for lower electronic states and Berry phases (94 atoms): 193 s on 8 vCPUs (AMD EPYC 9755).", "LDA single points in our DFT code, with a search for lower electronic states and Berry phases (94 atoms): 261 s on 8 vCPUs (AMD EPYC 9755)."]}